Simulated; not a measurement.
{"formula": "Cs2GeS3", "space_group": "C2/m", "property": "effective masses", "method": {"name": "r²SCAN+rVV10 without spin–orbit coupling or phonons, as the bare bands' conductivity masses, averaged over each edge's carriers at 300 K", "program": "The DFT code and BoltzTraP2 26.3.1", "known_error": "We have no test on bands as narrow as its holes', whose masses depend strongly on the functional, and whose real carriers often hop as small polarons, while in our tests the electrons' masses of 12 semiconductors were 8% off HSE06's."}, "notes": ["A carrier's mass is the harmonic mean over directions.", "The distance to the next band is the least at one k-point, among the states within 0.1 eV of the edge.", "Coordinates of k are in the reciprocal axes of the conventional cell.", "The remaining notes are on the crystal's structure and ground state.", "The gap in r²SCAN+rVV10 is typically 20 to 30% too narrow, by our tests."], "values": {"electron_mass_mₑ": 2.1, "electron_masses_by_direction_mₑ": {"at 22° from [101]": 1.3, "along b": 2.9, "along [10−1]": 3.7}, "electron_density_of_states_mass_mₑ": 2.2, "effective_density_of_conduction_states_at_300_K_per_cm3": 8.1e+19, "conduction_bottom_at": "zone-boundary point k = (1, 0, −0.5)", "distance_to_the_next_conduction_band_eV": 0.45, "hole_mass_mₑ": 3.6, "hole_masses_by_direction_mₑ": {"along b": 2.5, "at 2° from [10−1]": 4.2, "at 21° from the normal to the ab plane": 5.2}, "hole_density_of_states_mass_mₑ": 3.5, "effective_density_of_valence_states_at_300_K_per_cm3": 1.6e+20, "valence_top_at": "Γ", "distance_to_the_next_valence_band_eV": 0.0}, "structure": {"cell": {"a": 13.687, "b": 7.159, "c": 9.911, "beta": 124.47}, "sites": [["Cs", "4i", 0.0798, 0, 0.3576], ["Cs", "4i", 0.2997, 0, 0.1835], ["Ge", "4i", 0.3847, 0, 0.819], ["S", "4g", 0, 0.2659, 0], ["S", "4i", 0.2111, 0, 0.7753], ["S", "4i", 0.3912, 0, 0.6065]], "relaxed_in": "r²SCAN+rVV10", "starting_structure": "a calculated one, made by putting other elements into a structure from the Materials Project or the Crystallography Open Database and relaxing it with the learned potential PET-OMat"}, "ground_state": {"method": "r²SCAN+rVV10", "program": "dft", "energy_above_hull_meV_per_atom": 0, "magnetic_order": "none"}, "run_times": {"this_property": ["r²SCAN+rVV10 single point with band energies, 5 runs (12 atoms, 30 k-points): from 7 s (bands at 44 k-points) to 24 s (bands at 320 k-points) on 16 vCPUs (AMD EPYC), summing to 86 s.", "BoltzTraP2, band interpolation and Boltzmann transport (12 atoms, 9 bands, 459 irreducible k-points): 5 s on 4 vCPUs (AMD EPYC).", "Together these used 23 vCPU-minutes."]}}